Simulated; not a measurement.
{"formula": "LaAgZn2", "space_group": "Cmcm", "property": "Bader charges", "method": {"name": "r²SCAN, with Bader's analysis of the density", "program": "our DFT code", "known_error": "In our tests on over 100 crystals, our DFT code's and VASP's mean charges of an element differed by 0.01 e in the median, and by about 0.3 e at most, in perchlorates, where our DFT code's match a calculation with all the electrons."}, "notes": ["A Bader charge is not an oxidation state: in a salt it's usually smaller, and in an alloy it also counts how the atoms share the space.", "Our own script averages the atoms' charges, and gives any maximum of the density on a bond between two like atoms of a non-metal or metalloid to those atoms.", "Electrons between the atoms, as in an electride, count as an atom's unless the density has a maximum there."], "caution": "The crystal's structure or ground state is in some doubt; see the notes after the results.", "values": {"mean_charges_e": {"La": 1.4, "Ag": -0.78, "Zn": -0.31}, "mean_basin_volumes_Å3": {"La": 22.9, "Ag": 23.0, "Zn": 18.7}}, "structure": {"cell": {"a": 4.736, "b": 10.301, "c": 6.837}, "sites": [["La", "4c", 0, 0.0972, 0.25], ["Ag", "4c", 0, 0.7982, 0.25], ["Zn", "8f", 0, 0.3811, 0.0655]], "relaxed_in": "r²SCAN", "starting_structure": "a calculated one from the Alexandria database"}, "ground_state": {"method": "r²SCAN", "program": "our DFT code", "energy_above_hull_meV_per_atom": 18, "magnetic_order": "none"}, "notes_on_the_results": {"notes": ["The remaining notes are on the crystal's structure and ground state.", "Another structure of this formula, one built by analogy with a form of PrAgZn₂, in space group Pnma, lies 8 meV per atom below the crystal."]}, "run_times": {"this_property": ["Our DFT code, r²SCAN single point with Bader charges (8 atoms, 576 k-points): 61 s on 4 vCPUs (Intel Xeon)."]}}